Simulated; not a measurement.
{"material": "amorphous In₁₃Te₈₇", "family": "infrared chalcogenide glasses", "design": {"base": "Te", "second": "In", "second_percent": 13, "third": null, "third_percent": 0, "fourth": null, "fourth_percent": 0}, "nominal_atomic_percent": {"In": 13.0, "Te": 87.0}, "method": "One cell of this glass. A learned potential (a NEP) made a melt of about 100 atoms at 1400 K. The DFT code then cooled it on r²SCAN+rVV10's own forces, from 1200 to 300 K at 14 K/ps under 0.3 GPa, at Γ, with large-core PAW datasets, a cutoff of 300 eV, a smearing of 0.15 eV, steps of 12 fs and a loose convergence of the electrons. It then relaxed the atoms and the volume at 0 K, with its usual datasets. One cell's values scatter about the glass's. The load was chosen to bring six trial glasses near their measured densities when a learned potential cooled them. So fast a quench leaves more disorder than a real glass has, and the composition may really crystallise or unmix. The DFT code calculated the cells in r²SCAN+rVV10 at Γ, without spin. A cell counts as relaxed if no force is over 0.15 eV/Å. A learned potential proposes how the ions follow a strain or a field, and directions in which it slides are pinned. That can leave one cell's modulus a fifth too high. The moduli are Voigt's averages, an upper bound. Neighbours are counted within 0.4 Å of the sum of their covalent radii but not across four-membered rings, and their means are over the atoms. The mean bond length averages each kind of bond's median. The formation energy is from the elements' crystals, in the same build and at the same cutoff but on their own k-meshes, with no correction. The electrons' responses are plain r²SCAN's. ε∞ and the Born charges are by perturbation theory, on a shifted 2×2×2 mesh. The spectrum is the DFT code's, of independent electrons on a 2×2×2 mesh, with the empty bands raised by HSE06's shift. Tauc's line is fitted where α is 100,000 to 400,000 per cm. The index is at 1550 nm, from that spectrum alone. The index leaves out the defects' absorption, below the Tauc gap or under 0.25 eV in r²SCAN. From that cut up to the foot of the range of Tauc's fit, or to 0.2 eV above the cut if that is higher, ε₂ is capped by a curve of Tauc's form, (1 − cut/E)², which is scaled to meet the spectrum there, so that ε₂ falls to zero with no step. That shape is a choice. The cut, and the share of ε₂ that the cap keeps, are the whole glass's. A nearly gapless cell's index can be a fifth from the others'. In plain r²SCAN this cell's gap is 0.54 eV at Γ, but 0.38 eV on the spectrum's mesh, so a gap at Γ overstates its band gap.", "check_against_measurements": "None of these values has been checked against measurements.", "atoms_in_the_cell": {"In": 14, "Te": 90}, "density_g_per_cm3": 5.709, "youngs_modulus_gpa": null, "mean_coordination": 2.635, "mean_bond_length_angstrom": 2.839, "formation_energy_ev_per_atom": -0.034, "static_dielectric_constant": 29.725, "refractive_index": 4.557, "tauc_gap_ev": 0.58, "bulk_modulus_gpa": null, "shear_modulus_gpa": null, "electronic_dielectric_constant": 17.323, "hse06_gap_between_levels_at_gamma_ev": 0.821, "failures": [], "structure_relaxed_by_dft": {"cubic_cell_side_angstrom": 15.616, "positions_angstrom": {"In": [[9.77, 3.253, 4.364], [7.424, 0.033, 2.097], [10.246, 11.262, 13.513], [15.107, 15.562, 14.363], [10.368, 12.87, 3.595], [5.435, 3.687, 10.495], [6.026, 3.52, 6.94], [3.096, 13.359, 1.027], [4.253, 14.252, 4.45], [2.553, 6.012, 8.37], [13.036, 1.68, 1.967], [0.699, 4.663, 2.54], [7.503, 2.539, 14.148], [13.866, 14.679, 9.265]], "Te": [[8.443, 12.134, 15.514], [6.918, 3.576, 4.35], [1.124, 4.277, 6.715], [3.459, 0.928, 13.635], [1.409, 13.001, 12.833], [10.298, 1.985, 1.896], [0.748, 0.142, 3.563], [14.362, 5.894, 6.605], [3.1, 5.539, 3.867], [0.194, 15.357, 11.656], [7.427, 2.178, 9.123], [9.505, 4.021, 9.64], [11.491, 1.062, 13.63], [7.817, 9.566, 2.072], [8.456, 14.143, 9.753], [14.32, 6.63, 9.24], [10.01, 3.383, 13.12], [2.296, 6.604, 15.418], [14.769, 2.762, 3.941], [12.714, 9.724, 8.696], [0.095, 12.482, 8.777], [8.0, 7.673, 14.628], [1.114, 9.127, 10.664], [5.688, 13.309, 2.173], [9.704, 5.548, 7.361], [6.34, 2.351, 1.071], [14.362, 6.719, 2.598], [5.256, 9.969, 14.907], [11.051, 5.742, 4.174], [9.438, 9.346, 6.099], [5.341, 13.11, 6.855], [8.523, 5.57, 0.727], [10.838, 11.782, 9.211], [6.762, 12.175, 10.674], [12.379, 12.789, 12.281], [8.139, 6.168, 12.239], [15.235, 10.428, 5.213], [3.93, 14.288, 9.028], [4.024, 14.006, 12.78], [2.661, 11.028, 15.127], [1.495, 3.973, 15.569], [14.649, 7.284, 13.327], [1.839, 12.988, 3.544], [12.034, 1.242, 10.152], [4.307, 8.219, 12.961], [11.5, 9.451, 15.327], [14.307, 10.752, 11.392], [2.897, 11.307, 10.045], [10.607, 7.629, 11.186], [1.409, 8.253, 4.602], [11.227, 5.857, 1.421], [5.708, 4.52, 13.126], [9.347, 14.72, 12.351], [5.799, 8.39, 5.583], [13.961, 14.592, 2.235], [1.703, 3.513, 11.831], [5.379, 5.815, 8.549], [11.682, 13.832, 7.558], [7.206, 7.176, 3.491], [3.557, 1.376, 4.125], [2.111, 6.187, 11.203], [12.541, 2.381, 7.636], [3.427, 10.691, 7.233], [12.245, 9.337, 5.994], [12.828, 13.675, 4.769], [10.385, 10.018, 3.076], [6.996, 15.461, 13.526], [7.563, 0.192, 4.958], [3.551, 2.019, 6.882], [14.433, 2.68, 10.94], [8.933, 7.969, 8.537], [15.127, 0.857, 7.464], [1.388, 8.583, 7.674], [3.268, 1.918, 10.136], [13.751, 2.425, 14.9], [11.793, 7.195, 13.877], [14.962, 9.821, 14.136], [1.953, 0.329, 0.333], [1.559, 14.402, 7.38], [12.718, 5.033, 10.827], [0.23, 8.779, 1.435], [3.849, 9.744, 4.195], [13.413, 13.381, 14.92], [8.319, 13.135, 5.46], [10.269, 1.282, 6.302], [14.274, 10.761, 2.637], [9.766, 14.303, 1.12], [5.035, 9.362, 10.593], [4.445, 6.59, 1.62], [8.662, 10.165, 11.433]]}}, "notes_on_the_results": {"why_null": "Values of youngs_modulus_gpa, bulk_modulus_gpa and shear_modulus_gpa that aren't known to be sound are left out."}, "run_times": ["melt and quench on a learned NEP in LAMMPS, and an anneal on PET-MAD-S 1.6, of which only 4 hot melts are used here, 6 runs (97 to 104 atoms): 841 to 1,400 s each on 4 vCPUs (AMD EPYC).", "r²SCAN+rVV10 dynamics in the DFT code, for one of a quench's four stages, 16 runs (97 to 104 atoms): 155 to 255 s each on one H100.", "r²SCAN+rVV10 relaxation, 4 runs (97 to 104 atoms): 168 to 450 s each on 8 vCPUs (Intel Xeon).", "r²SCAN optical spectrum and HSE06 levels in the DFT code, 4 runs (97 to 104 atoms): 177 to 424 s each on 16 vCPUs (AMD EPYC, Intel Xeon).", "r²SCAN+rVV10 elastic constants in the DFT code, with the ions' moves proposed by the learned potential PET-MAD-S 1.6, 4 runs (97 to 104 atoms): 208 to 640 s each on 16 vCPUs (AMD EPYC, Intel Xeon).", "r²SCAN response to a field in the DFT code, 2 runs (97 to 104 atoms): 25 to 37 s each on one H100.", "r²SCAN+rVV10 force constants in the DFT code, along moves proposed by the learned potential PET-MAD-S 1.6, 2 runs (97 to 104 atoms): 180 to 233 s each on 16 vCPUs (AMD EPYC)."]}